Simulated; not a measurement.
{"formula": "Ni3Pt", "space_group": "P4/mmm", "property": "relaxed structure and formation energy", "method": {"name": "r²SCAN", "program": "dft", "known_error": "On magnetic metals in our tests, it missed measured formation enthalpies by 0.08 eV per atom and volumes by 2% on average. Its competing phases and elements may have used one too. Put on one zero, their energies agreed within 0.13 meV per atom in nine of ten, but about one magnetic run in fifty ended in another state."}, "notes": ["A learned potential took the relaxation's first steps, and DFT finished it. No distortion of lower symmetry was looked for, except any that an order of spins or orbitals brings, so the crystal may be unstable against one.", "The values with spin–orbit coupling rest on a further run, with no atom moved and the spins started along c. All the others leave it out.", "The hull is built from a list of measured and predicted phases of these elements, in the same method. Most of those were relaxed by a learned potential and then loosely by DFT, which in a few left the potential's cell as it was.", "In our tests the cohesive energies of 22 transition metals missed by 0.4 eV per atom on average, and a compound carries its elements' errors in proportion.", "The states at the Fermi level are averaged over about 0.1 eV.", "A label such as Ni1 counts that element's sites, in the structure's order.", "The formation energy is relative to ferromagnetic fcc Ni and fcc Pt.", "r²SCAN can give a metal moments that are too large, or that the real one lacks, and can choose the wrong order."], "structure": {"cell": {"a": 2.628, "c": 6.896}, "sites": [["Ni", "1a", 0, 0, 0], ["Ni", "2h", 0.5, 0.5, 0.2318], ["Pt", "1b", 0, 0, 0.5]], "relaxed_in": "r²SCAN", "before_relaxation": {"source": "a calculated one from the Alexandria database", "space_group": "P4/mmm", "cell": {"a": 2.644, "c": 7.009}, "sites": [["Ni", "1a", 0, 0, 0], ["Ni", "2h", 0.5, 0.5, 0.2318], ["Pt", "1b", 0, 0, 0.5]]}}, "values": {"formation_energy_eV_per_atom": -0.02, "energy_above_hull_meV_per_atom": 69, "cohesive_energy_eV_per_atom": 4.93, "band_gap_eV": 0.0, "states_at_fermi_level_per_eV_per_atom": 1.34, "unenhanced_sommerfeld_coefficient_mJ_per_K2_per_mol_of_atoms": 3.16, "density_g_per_cm3": 12.95, "volume_Å3_per_atom": 11.9, "magnetic_order": "ferromagnetic", "kind_of_order_is_decided_in_this_method": true, "net_moment_μB_per_formula_unit": 2.61, "formation_energy_with_spin_orbit_eV_per_atom": -0.019, "band_gap_with_spin_orbit_eV": 0.0, "states_at_fermi_level_with_spin_orbit_per_eV_per_atom": 1.32, "dimensions_of_bonding": 3, "is_polar": false, "nearest_neighbours_Å": {"Ni–Ni": 2.45, "Ni–Pt": 2.62}, "neighbours": {"Ni1": "12 Ni (8 at 2.45 and 4 at 2.63 Å) [cuboctahedron]", "Ni2": "8 Ni (4 at 2.45 and 4 at 2.63 Å) and 4 Pt at 2.62 Å [cuboctahedron]", "Pt": "8 Ni at 2.62 Å and 4 Pt at 2.63 Å [cuboctahedron]"}, "lowest_mixture_of_other_formulas": [{"formula": "Ni4Pt", "space_group": "I4/m", "share_of_atoms": 0.5, "formation_energy_eV_per_atom": -0.066, "structure_is_from": "Alexandria"}, {"formula": "Ni7Pt3", "space_group": "C2/m", "share_of_atoms": 0.5, "formation_energy_eV_per_atom": -0.093, "structure_is_from": "Alexandria"}], "energy_above_that_mixture_meV_per_atom": 59}, "measured": ["Measured on Ni0.75Pt0.25 (alloy): saturation moment per atom 0.44 μB."], "notes_on_the_results": {"notes": ["The crystal lies 69 meV per atom above another structure of this formula, one from the Materials Project in space group Pm-3m. That structure has a formation energy of −0.090 eV per atom and 11.9 Å³ per atom, and is listed with 4 atoms in its primitive cell. On its own mesh of k-points, that structure's gap is zero in r²SCAN. The Materials Project or the COD lists a sample in that space group."]}, "run_times": {"relaxation_and_ground_state": ["The learned potential PET-OMat, first guess at the structure, which DFT may not use (4 atoms): 13 s on 4 vCPUs (AMD EPYC).", "r²SCAN single point, 9 runs: from 7 s (4 atoms, 196 k-points, spin-polarised) to 52 s (8 atoms, 512 k-points, spin-polarised, light settings) on 4 vCPUs (AMD EPYC), summing to 3.2 min.", "r²SCAN single point, 4 runs (spin-polarised): from 11 s (8 atoms, 486 k-points, light settings) to 22 s (8 atoms, 2,166 k-points) on 16 vCPUs (AMD EPYC), summing to 67 s.", "r²SCAN relaxation (4 atoms, 768 k-points, spin-polarised, 5 steps): 16 s on 4 vCPUs (AMD EPYC).", "r²SCAN relaxation, 4 runs (spin-polarised): from 13 s (8 atoms, 400 k-points, 6 steps) to 34 s (8 atoms, 2,166 k-points, 5 steps) on 16 vCPUs (AMD EPYC), summing to 90 s.", "r²SCAN single point, 7 runs (spin-polarised, light settings): from 22 s (4 atoms, 968 k-points) to 3.8 min (8 atoms, 484 k-points) on 4 vCPUs (AMD EPYC), summing to 10 min.", "r²SCAN single point with band energies (4 atoms, 4,332 k-points, bands at 403 k-points, spin-polarised): 17 s on 16 vCPUs (AMD EPYC).", "r²SCAN single point with density of states (4 atoms, 3,456 k-points, spin-polarised): 9 s on 16 vCPUs (AMD EPYC).", "r²SCAN+SOC single point with density of states (4 atoms, 3,456 k-points): 2.1 min on 16 vCPUs (AMD EPYC).", "Together these used 2.3 vCPU-hours."]}}